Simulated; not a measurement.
{"formula": "Mg3Zn", "space_group": "Cmcm", "property": "phonon-limited electrical resistivity", "method": {"name": "An attempt at harmonic phonons and their coupling to the electrons by linear response in r²SCAN, without spin–orbit coupling", "program": "dft", "known_error": "In our tests, several metals that have been made had an imaginary phonon in PBEsol, and of the 48 that didn't, three had one in r²SCAN."}, "caution": "The crystal's structure or ground state is in some doubt; see the notes after the results.", "values": {"resistivity_300K_microohm_cm": null}, "structure": {"cell": {"a": 3.219, "b": 10.952, "c": 9.059}, "sites": [["Mg", "4c", 0, 0.0395, 0.25], ["Mg", "8f", 0, 0.3643, 0.0348], ["Zn", "4c", 0, 0.7551, 0.25]], "relaxed_in": "r²SCAN", "starting_structure": "a calculated one from the Open Quantum Materials Database"}, "ground_state": {"method": "r²SCAN", "program": "dft", "energy_above_hull_meV_per_atom": 10, "magnetic_order": "none"}, "notes_on_the_results": {"notes": ["No value is given. In r²SCAN it has an imaginary harmonic phonon, of 3.9i meV at q = (0.5, 0.5, 0) in the reciprocal axes of the cell that is given. The crystal may distort, or be held by its atoms' own motion, or the functional may be wrong. A mode this small can also come from too few k-points. In that phonon, Zn has 57% of the atoms' mean square displacement and Mg 43%. That displacement is 58% along a, 21% along b and 20% along c. Of the mean square motion between Zn and its nearest neighbours (Mg), 3% is along the bonds and the rest across them. There were 2 runs, in which the phonons' mesh, the k-points and the Fermi surface's mesh stood for supercells of the following widths. At 13, 40 and 79 Å, a calculated phonon was imaginary, at 1.9i meV. At 17, 34 and 103 Å, a calculated phonon was imaginary, at 3.9i meV.", "The remaining notes are on the crystal's structure and ground state.", "Learned potentials relaxed some other structures of this formula and put them higher, and DFT didn't calculate them, so one may still be lower."]}, "run_times": {"this_property": ["r²SCAN single point, 2 runs (8 atoms): 6 s (80 k-points) and 14 s (600 k-points) on 4 vCPUs (Intel Xeon).", "r²SCAN relaxation (8 atoms, 288 k-points, 4 steps): 12 s on 16 vCPUs (Intel Xeon).", "r²SCAN DFPT electron–phonon coupling with its ground state, Boltzmann resistivity and Eliashberg equations, completed despite an imaginary phonon (8 atoms, 324 k-points, 12-point q-mesh, 2,592-point fine k- and q-mesh): 54 min on 60 vCPUs (Intel Xeon).", "r²SCAN DFPT electron–phonon coupling with its ground state, Boltzmann resistivity and Eliashberg equations, stopped early after an imaginary phonon (8 atoms, 192 k-points, 24-point q-mesh): 2.7 min on 60 vCPUs (Intel Xeon).", "Together these used 57 vCPU-hours."]}}